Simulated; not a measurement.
{"formula": "ZnSnP2", "space_group": "I-42d", "property": "core-level shift in X-ray photoemission", "of": {"line": "Zn 2p", "reference": "zinc, in space group 194"}, "method": {"name": "r²SCAN without spin–orbit coupling, with a core electron taken out of one atom in a supercell of 64 atoms, and the valence electrons relaxed (ΔSCF). Our own script subtracts the reference crystal's result", "program": "VASP 6.6.1, with our DFT code and pydefect 0.10.1 for a charged supercell's images", "known_error": "In our tests on 31 lines of mostly covalent crystals with a gap and no oxygen or halogen, it missed the measured shifts by 0.3 eV on average, usually too high, and by about 0.9 in diamond, AlN and ZnS, while in ionic oxides most shifts were about 1 eV too high."}, "notes": ["The hole leaves the supercell charged. The screening part includes a correction of +0.17 eV for its periodic images, with the electrons' permittivity of 10.5 to 10.6 that our DFT code gives in r²SCAN.", "Counted from the valence band's top, as the known error's measurements of such crystals are too, a shift tells as much of that top as of the atom's charge. Counted from the Fermi level, as most spectra are, the line would lie higher by up to that top's real distance from the conduction band. The top is r²SCAN's, whose error differs between kinds of state, so a small shift between two crystals with unlike tops may be the functional's.", "A positive shift is a higher binding energy than the reference's. The initial-state part is from the level's depth in the ground state, and the screening part is positive where the hole is screened less well than in the reference. Satellites, vibrations and surfaces are left out.", "The level's depth is from the crystal's own cell, and the screening part from two runs of the supercell with the same settings, with the hole and without. There the hole's atom is a species of its own, and the others may have softer PAW files.", "The reference was calculated at its measured structure.", "The remaining notes are on the crystal's structure and ground state.", "The gap in r²SCAN is typically 20 to 30% too narrow, by our tests."], "values": {"binding_energy_from_the_valence_band_top_eV": 1021.26, "binding_energy_shift_eV": -0.54, "initial_state_part_eV": -1.1, "screening_part_eV": 0.56, "counted_from": "the valence band's top", "reference_counted_from": "the Fermi level"}, "structure": {"cell": {"a": 5.65, "c": 11.325}, "sites": [["Zn", "4a", 0, 0, 0], ["Sn", "4b", 0, 0, 0.5], ["P", "8d", 0.2283, 0.25, 0.125]], "relaxed_in": "r²SCAN", "starting_structure": "a calculated one from the Materials Project"}, "ground_state": {"method": "r²SCAN", "program": "our DFT code", "energy_above_hull_meV_per_atom": 0, "magnetic_order": "none"}, "run_times": {"this_property": ["Our DFT code, r²SCAN DFPT permittivity and Born charges with their ground state (8 atoms, 5×5×5 k-mesh, 8×8×8 k-mesh for the density and further k-points of its own for the field's response): 22 s on 16 vCPUs (AMD EPYC).", "pydefect, image-charge correction: 2 s on 4 vCPUs (AMD EPYC).", "Its runs, timed or not, include those on its reference."]}}